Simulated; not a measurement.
{"material": "amorphous Ga₀.₉Si₀.₁O₁.₅₅ on 4H-SiC", "family": "amorphous insulators on GaN and silicon carbide", "design": {"channel": "4H-SiC", "host": "Ga", "guest": "Si", "share": 0.1, "nitrogen": 0}, "what": "one periodic stack of amorphous Ga₀.₉Si₀.₁O₁.₅₅ and 4H-SiC(0001), with two interfaces", "formula": "Ga40C120H24O80Si124", "method": "Quenched from the melt with the learned potential PET-MAD, and partly relaxed in r²SCAN with the channel's inner planes held. The barriers use this stack's line-up, HSE06 edges for the channel, and dielectric-dependent PBE0 edges for the vibrating glass. The channel is two mirrored halves, whose backs are capped with hydrogen and face each other across a gap.", "check_against_measurements": {"summary": "Barriers for holes were compared with 18 photoemission values from three groups, mostly of simple oxides on GaN. A change of insulator within one group's values was 0.63 eV off, against 1.03 eV for predicting no change, but among the metal oxides alone it was hardly better than predicting no change. Barriers for electrons failed the same check (1.6 eV off, no better than no change), and oxynitrides, the interface's own dipole and the other properties are unchecked.", "properties": {"barrier for holes": {"bar": "missed, with an error in a change of 0.63 eV, where 0.5 was allowed and predicting no change gives 1.03", "least_change_taken_as_resolved": "0.65 eV"}}, "failed": {"barrier for electrons": "an error in a change of 1.63 eV, against a bar of 0.50 and 1.60 for predicting no change"}}, "known_limit": "Against 12 measured cases on GaN and SiC, ten of this method's conduction edges were within about 0.8 eV, as often high as low. MgO's was about 3 eV too low, and that of an oxide of Al and Ti 1.5 eV too high. So a change in the barrier for electrons between insulators was no better than predicting none.", "caveats": ["By our own rule, a cell is partly crystallised if its cations' strongest Bragg peak is over half a perfect crystal's. Glassy ones have 0.15 to 0.4 of it, and some lie between.", "The hybrid's gaps of these glasses can miss those of real films by about 2 eV either way. Silica's is 9.9 eV against a measured 8.9 (Afanas'ev and Stesmans, 2000), and MgO's barriers on GaN are 2.3 eV for holes and 0.1 for electrons, against a measured 1.2 and 2.8 (Supardan and colleagues, 2019)."], "quench_ps": 13.8, "partly_crystallised": false, "strongest_bragg_peak_of_the_cations": 0.357, "barriers_ev": {"electrons": -0.988, "holes": 3.015}, "r2scan_gap_at_one_k_point_ev": 1.747, "largest_force_left_ev_angstrom": 0.085, "structure_from_learned_potential": {"lattice_angstrom": [[9.228, 5.328, 0.0], [-9.228, 5.328, 0.0], [0.0, 0.0, 44.682]], "sites_fractional": [["Si", 0.002, 0.5009, 0.6146], ["Si", 0.1696, 0.8357, 0.6134], ["Si", 0.0023, 0.0008, 0.6128], ["Si", 0.1707, 0.335, 0.6139], ["Si", 0.3355, 0.6689, 0.6141], ["Si", 0.3374, 0.1681, 0.6136], ["Si", 0.5065, 0.5023, 0.6128], ["Si", 0.6663, 0.8348, 0.6131], ["Si", 0.5003, 0.0007, 0.6137], ["Si", 0.67, 0.3327, 0.614], ["Si", 0.836, 0.67, 0.613], ["Si", 0.8372, 0.1675, 0.6127], ["C", 0.1682, 0.6676, 0.5999], ["C", 0.3355, 0.0015, 0.5992], ["C", 0.17, 0.168, 0.5996], ["C", 0.3372, 0.5019, 0.5999], ["C", 0.5012, 0.8353, 0.5992], ["C", 0.5036, 0.3341, 0.5994], ["C", 0.6695, 0.6701, 0.5989], ["C", 0.8348, 0.0002, 0.5992], ["C", 0.6692, 0.1668, 0.5996], ["C", 0.8347, 0.5009, 0.6], ["C", 0.0031, 0.8347, 0.5989], ["C", 0.0035, 0.3348, 0.5996], ["Si", 0.1667, 0.6667, 0.5575], ["Si", 0.3336, 0.0001, 0.5571], ["Si", 0.1673, 0.167, 0.5573], ["Si", 0.3338, 0.5003, 0.5574], ["Si", 0.5, 0.8337, 0.5571], ["Si", 0.5006, 0.3333, 0.5571], ["Si", 0.667, 0.6673, 0.5569], ["Si", 0.8333, 0.9998, 0.557], ["Si", 0.6669, 0.1667, 0.5572], ["Si", 0.8334, 0.5, 0.5575], ["Si", 0.0006, 0.8334, 0.557], ["Si", 0.0007, 0.3338, 0.5573], ["C", 0.1667, 0.5, 0.543], ["C", 0.3333, 0.8333, 0.543], ["C", 0.1667, 1.0, 0.543], ["C", 0.3333, 0.3333, 0.543], ["C", 0.5, 0.6667, 0.543], ["C", 0.5, 0.1667, 0.543], ["C", 0.6667, 0.5, 0.543], ["C", 0.8333, 0.8333, 0.543], ["C", 0.6667, 1.0, 0.543], ["C", 0.8333, 0.3333, 0.543], ["C", 0.0, 0.6667, 0.543], ["C", 0.0, 0.1667, 0.543], ["Si", 0.1667, 0.5, 0.5006], ["Si", 0.3333, 0.8333, 0.5006], ["Si", 0.1667, 1.0, 0.5006], ["Si", 0.3333, 0.3333, 0.5006], ["Si", 0.5, 0.6667, 0.5006], ["Si", 0.5, 0.1667, 0.5006], ["Si", 0.6667, 0.5, 0.5006], ["Si", 0.8333, 0.8333, 0.5006], ["Si", 0.6667, 1.0, 0.5006], ["Si", 0.8333, 0.3333, 0.5006], ["Si", 0.0, 0.6667, 0.5006], ["Si", 0.0, 0.1667, 0.5006], ["C", 0.1667, 0.6667, 0.4865], ["C", 0.3333, 0.0, 0.4865], ["C", 0.1667, 0.1667, 0.4865], ["C", 0.3333, 0.5, 0.4865], ["C", 0.5, 0.8333, 0.4865], ["C", 0.5, 0.3333, 0.4865], ["C", 0.6667, 0.6667, 0.4865], ["C", 0.8333, 0.0, 0.4865], ["C", 0.6667, 0.1667, 0.4865], ["C", 0.8333, 0.5, 0.4865], ["C", 0.0, 0.8333, 0.4865], ["C", 0.0, 0.3333, 0.4865], ["Si", 0.1667, 0.6667, 0.4443], ["Si", 0.3333, 0.0, 0.4443], ["Si", 0.1667, 0.1667, 0.4443], ["Si", 0.3333, 0.5, 0.4443], ["Si", 0.5, 0.8333, 0.4443], ["Si", 0.5, 0.3333, 0.4443], ["Si", 0.6667, 0.6667, 0.4443], ["Si", 0.8333, 0.0, 0.4443], ["Si", 0.6667, 0.1667, 0.4443], ["Si", 0.8333, 0.5, 0.4443], ["Si", 0.0, 0.8333, 0.4443], ["Si", 0.0, 0.3333, 0.4443], ["C", 1.0, 0.5, 0.4303], ["C", 0.1667, 0.8333, 0.4303], ["C", 0.0, 0.0, 0.4303], ["C", 0.1667, 0.3333, 0.4303], ["C", 0.3333, 0.6667, 0.4303], ["C", 0.3333, 0.1667, 0.4303], ["C", 0.5, 0.5, 0.4303], ["C", 0.6667, 0.8333, 0.4303], ["C", 0.5, 1.0, 0.4303], ["C", 0.6667, 0.3333, 0.4303], ["C", 0.8333, 0.6667, 0.4303], ["C", 0.8333, 0.1667, 0.4303], ["Si", 1.0, 0.5, 0.3879], ["Si", 0.1667, 0.8333, 0.3879], ["Si", 0.0, 0.0, 0.3879], ["Si", 0.1667, 0.3333, 0.3879], ["Si", 0.3333, 0.6667, 0.3879], ["Si", 0.3333, 0.1667, 0.3879], ["Si", 0.5, 0.5, 0.3879], ["Si", 0.6667, 0.8333, 0.3879], ["Si", 0.5, 1.0, 0.3879], ["Si", 0.6667, 0.3333, 0.3879], ["Si", 0.8333, 0.6667, 0.3879], ["Si", 0.8333, 0.1667, 0.3879], ["C", 0.1667, 0.6667, 0.3738], ["C", 0.3333, 0.0, 0.3738], ["C", 0.1667, 0.1667, 0.3738], ["C", 0.3333, 0.5, 0.3738], ["C", 0.5, 0.8333, 0.3738], ["C", 0.5, 0.3333, 0.3738], ["C", 0.6667, 0.6667, 0.3738], ["C", 0.8333, 0.0, 0.3738], ["C", 0.6667, 0.1667, 0.3738], ["C", 0.8333, 0.5, 0.3738], ["C", 0.0, 0.8333, 0.3738], ["C", 0.0, 0.3333, 0.3738], ["H", 0.1667, 0.6667, 0.3499], ["H", 0.3333, 0.0, 0.3499], ["H", 0.1667, 0.1667, 0.3499], ["H", 0.3333, 0.5, 0.3499], ["H", 0.5, 0.8333, 0.3499], ["H", 0.5, 0.3333, 0.3499], ["H", 0.6667, 0.6667, 0.3499], ["H", 0.8333, 0.0, 0.3499], ["H", 0.6667, 0.1667, 0.3499], ["H", 0.8333, 0.5, 0.3499], ["H", 0.0, 0.8333, 0.3499], ["H", 0.0, 0.3333, 0.3499], ["Si", 0.9989, 0.501, 0.9985], ["Si", 0.1658, 0.8377, 0.9993], ["Si", 0.9985, 0.0053, 0.9998], ["Si", 0.1669, 0.34, 0.9987], ["Si", 0.3356, 0.6722, 0.999], ["Si", 0.3351, 0.1739, 0.998], ["Si", 0.5017, 0.5038, 0.001], ["Si", 0.6682, 0.8379, 0.0008], ["Si", 0.5007, 0.0033, 0.0], ["Si", 0.6639, 0.3351, 0.9993], ["Si", 0.8342, 0.6706, 0.0006], ["Si", 0.8345, 0.1723, 0.0001], ["C", 0.1672, 0.6697, 0.0129], ["C", 0.334, 0.0049, 0.0131], ["C", 0.1666, 0.1713, 0.0128], ["C", 0.3341, 0.5044, 0.0136], ["C", 0.5006, 0.8366, 0.0141], ["C", 0.5002, 0.337, 0.0143], ["C", 0.6677, 0.6707, 0.0145], ["C", 0.8333, 0.005, 0.0141], ["C", 0.6674, 0.1704, 0.0139], ["C", 0.8324, 0.5024, 0.0133], ["C", 0.9995, 0.8381, 0.0142], ["C", 0.0004, 0.3361, 0.0141], ["Si", 0.1668, 0.667, 0.0556], ["Si", 0.3334, 0.0011, 0.0556], ["Si", 0.1668, 0.1675, 0.0555], ["Si", 0.333, 0.5005, 0.056], ["Si", 0.4997, 0.8336, 0.0563], ["Si", 0.4999, 0.3336, 0.0562], ["Si", 0.6669, 0.6672, 0.0566], ["Si", 0.8335, 0.0011, 0.0564], ["Si", 0.6669, 0.1675, 0.0561], ["Si", 0.8332, 0.5002, 0.0558], ["Si", 0.0001, 0.8342, 0.0563], ["Si", 0.0002, 0.3338, 0.0561], ["C", 0.1667, 0.5, 0.0703], ["C", 0.3333, 0.8333, 0.0703], ["C", 0.1667, 1.0, 0.0703], ["C", 0.3333, 0.3333, 0.0703], ["C", 0.5, 0.6667, 0.0703], ["C", 0.5, 0.1667, 0.0703], ["C", 0.6667, 0.5, 0.0703], ["C", 0.8333, 0.8333, 0.0703], ["C", 0.6667, 1.0, 0.0703], ["C", 0.8333, 0.3333, 0.0703], ["C", 0.0, 0.6667, 0.0703], ["C", 0.0, 0.1667, 0.0703], ["Si", 0.1667, 0.5, 0.1127], ["Si", 0.3333, 0.8333, 0.1127], ["Si", 0.1667, 1.0, 0.1127], ["Si", 0.3333, 0.3333, 0.1127], ["Si", 0.5, 0.6667, 0.1127], ["Si", 0.5, 0.1667, 0.1127], ["Si", 0.6667, 0.5, 0.1127], ["Si", 0.8333, 0.8333, 0.1127], ["Si", 0.6667, 1.0, 0.1127], ["Si", 0.8333, 0.3333, 0.1127], ["Si", 0.0, 0.6667, 0.1127], ["Si", 0.0, 0.1667, 0.1127], ["C", 0.1667, 0.6667, 0.1268], ["C", 0.3333, 0.0, 0.1268], ["C", 0.1667, 0.1667, 0.1268], ["C", 0.3333, 0.5, 0.1268], ["C", 0.5, 0.8333, 0.1268], ["C", 0.5, 0.3333, 0.1268], ["C", 0.6667, 0.6667, 0.1268], ["C", 0.8333, 0.0, 0.1268], ["C", 0.6667, 0.1667, 0.1268], ["C", 0.8333, 0.5, 0.1268], ["C", 0.0, 0.8333, 0.1268], ["C", 0.0, 0.3333, 0.1268], ["Si", 0.1667, 0.6667, 0.1691], ["Si", 0.3333, 0.0, 0.1691], ["Si", 0.1667, 0.1667, 0.1691], ["Si", 0.3333, 0.5, 0.1691], ["Si", 0.5, 0.8333, 0.1691], ["Si", 0.5, 0.3333, 0.1691], ["Si", 0.6667, 0.6667, 0.1691], ["Si", 0.8333, 0.0, 0.1691], ["Si", 0.6667, 0.1667, 0.1691], ["Si", 0.8333, 0.5, 0.1691], ["Si", 0.0, 0.8333, 0.1691], ["Si", 0.0, 0.3333, 0.1691], ["C", 1.0, 0.5, 0.183], ["C", 0.1667, 0.8333, 0.183], ["C", 0.0, 0.0, 0.183], ["C", 0.1667, 0.3333, 0.183], ["C", 0.3333, 0.6667, 0.183], ["C", 0.3333, 0.1667, 0.183], ["C", 0.5, 0.5, 0.183], ["C", 0.6667, 0.8333, 0.183], ["C", 0.5, 1.0, 0.183], ["C", 0.6667, 0.3333, 0.183], ["C", 0.8333, 0.6667, 0.183], ["C", 0.8333, 0.1667, 0.183], ["Si", 1.0, 0.5, 0.2254], ["Si", 0.1667, 0.8333, 0.2254], ["Si", 0.0, 0.0, 0.2254], ["Si", 0.1667, 0.3333, 0.2254], ["Si", 0.3333, 0.6667, 0.2254], ["Si", 0.3333, 0.1667, 0.2254], ["Si", 0.5, 0.5, 0.2254], ["Si", 0.6667, 0.8333, 0.2254], ["Si", 0.5, 1.0, 0.2254], ["Si", 0.6667, 0.3333, 0.2254], ["Si", 0.8333, 0.6667, 0.2254], ["Si", 0.8333, 0.1667, 0.2254], ["C", 0.1667, 0.6667, 0.2395], ["C", 0.3333, 0.0, 0.2395], ["C", 0.1667, 0.1667, 0.2395], ["C", 0.3333, 0.5, 0.2395], ["C", 0.5, 0.8333, 0.2395], ["C", 0.5, 0.3333, 0.2395], ["C", 0.6667, 0.6667, 0.2395], ["C", 0.8333, 0.0, 0.2395], ["C", 0.6667, 0.1667, 0.2395], ["C", 0.8333, 0.5, 0.2395], ["C", 0.0, 0.8333, 0.2395], ["C", 0.0, 0.3333, 0.2395], ["H", 0.1667, 0.6667, 0.2635], ["H", 0.3333, 0.0, 0.2635], ["H", 0.1667, 0.1667, 0.2635], ["H", 0.3333, 0.5, 0.2635], ["H", 0.5, 0.8333, 0.2635], ["H", 0.5, 0.3333, 0.2635], ["H", 0.6667, 0.6667, 0.2635], ["H", 0.8333, 0.0, 0.2635], ["H", 0.6667, 0.1667, 0.2635], ["H", 0.8333, 0.5, 0.2635], ["H", 0.0, 0.8333, 0.2635], ["H", 0.0, 0.3333, 0.2635], ["O", 0.5424, 0.6873, 0.7], ["O", 0.314, 0.087, 0.7552], ["O", 0.6254, 0.1533, 0.7479], ["Ga", 0.0177, 0.2118, 0.8734], ["O", 0.8236, 0.8588, 0.8044], ["Ga", 0.4945, 0.21, 0.7367], ["O", 0.3401, 0.193, 0.9622], ["O", 0.8367, 0.1605, 0.6498], ["O", 0.0775, 0.7765, 0.7559], ["O", 0.483, 0.4741, 0.8483], ["Ga", 0.4745, 0.7865, 0.6769], ["O", 0.2002, 0.2497, 0.8594], ["O", 0.1518, 0.8403, 0.9634], ["O", 0.8285, 0.8314, 0.9182], ["O", 0.7352, 0.0575, 0.6986], ["Ga", 0.5139, 0.5362, 0.7288], ["O", 0.9294, 0.2315, 0.7622], ["O", 0.1771, 0.3343, 0.6502], ["O", 0.3524, 0.6802, 0.9618], ["O", 0.3681, 0.3934, 0.9121], ["O", 0.2039, 0.2876, 0.7561], ["O", 0.7198, 0.6689, 0.748], ["O", 0.639, 0.8899, 0.7575], ["Ga", 0.5681, 0.3706, 0.8324], ["O", 0.8355, 0.1733, 0.9623], ["O", 0.167, 0.3609, 0.9622], ["O", 0.1561, 0.4912, 0.9139], ["Ga", 0.2383, 0.1122, 0.8417], ["Ga", 0.8161, 0.5905, 0.726], ["Ga", 0.2139, 0.4612, 0.7656], ["Ga", 0.4685, 0.7567, 0.7776], ["Ga", 0.0089, 0.8285, 0.6754], ["O", 0.6649, 0.3194, 0.6512], ["Ga", 0.7487, 0.4331, 0.8923], ["O", 0.3566, 0.8777, 0.908], ["Ga", 0.827, 0.0085, 0.9348], ["O", 0.6538, 0.7373, 0.8649], ["O", 0.503, 0.6782, 0.9184], ["Ga", 0.8916, 0.782, 0.8831], ["Ga", 0.4755, 0.3227, 0.9355], ["O", 0.7019, 0.5362, 0.8116], ["O", 0.4092, 0.5815, 0.758], ["O", 0.3375, 0.6733, 0.6502], ["O", 0.9833, 0.9832, 0.7486], ["Si", 0.2208, 0.8647, 0.8896], ["Ga", 0.1413, 0.9477, 0.7389], ["Ga", 0.3159, 0.5061, 0.937], ["Ga", 0.5155, 0.5521, 0.8888], ["Ga", 0.5954, 0.9855, 0.7278], ["O", 0.1117, 0.5486, 0.7573], ["Ga", 0.7958, 0.8527, 0.7605], ["O", 0.0373, 0.3862, 0.8577], ["O", 0.9729, 0.6564, 0.7001], ["O", 0.8154, 0.4742, 0.7565], ["Ga", 0.4797, 0.8479, 0.9351], ["O", 0.05, 0.1856, 0.6982], ["O", 0.4289, 0.8917, 0.7043], ["Ga", 0.2923, 0.4346, 0.8411], ["O", 0.9958, 0.4934, 0.6502], ["O", 0.0487, 0.6493, 0.8059], ["O", 0.2996, 0.0184, 0.8678], ["Ga", 0.1559, 0.5638, 0.8772], ["O", 0.9248, 0.1288, 0.833], ["O", 0.6753, 0.839, 0.9637], ["Ga", 0.8613, 0.5219, 0.7975], ["O", 0.4932, 0.9975, 0.6507], ["O", 0.5115, 0.0021, 0.9635], ["O", 0.5222, 0.1899, 0.9135], ["Ga", 0.495, 0.3435, 0.6743], ["Ga", 0.8219, 0.3078, 0.7485], ["Ga", 0.6845, 0.6821, 0.6748], ["O", 0.5271, 0.7286, 0.8144], ["O", 0.9687, 0.9364, 0.8569], ["Ga", 0.3262, 0.242, 0.7763], ["O", 0.1126, 0.0547, 0.8091], ["Ga", 0.3474, 0.006, 0.6761], ["O", 0.393, 0.2349, 0.8146], ["O", 0.4996, 0.1873, 0.6963], ["O", 0.0787, 0.8602, 0.9056], ["Ga", 0.6709, 0.6841, 0.8256], ["O", 0.3211, 0.7931, 0.7809], ["O", 0.9658, 0.1744, 0.912], ["O", 0.4947, 0.369, 0.7534], ["O", 0.6253, 0.2924, 0.8613], ["O", 0.1769, 0.9645, 0.6988], ["O", 0.8296, 0.3394, 0.8045], ["Si", 0.1923, 0.347, 0.6862], ["O", 0.9967, 0.9965, 0.6493], ["Ga", 0.9879, 0.3557, 0.9355], ["O", 0.8333, 0.6839, 0.9634], ["Ga", 0.7276, 0.2144, 0.6764], ["O", 0.8528, 0.8476, 0.6941], ["Ga", 0.9772, 0.3188, 0.817], ["O", 0.1816, 0.4118, 0.8071], ["O", 0.3529, 0.1723, 0.6504], ["Ga", 0.6675, 0.6739, 0.9417], ["Si", 0.9534, 0.9926, 0.8243], ["O", 0.5321, 0.5062, 0.6492], ["O", 0.6458, 0.508, 0.7007], ["O", 0.8389, 0.6866, 0.6496], ["O", 0.645, 0.3176, 0.9629], ["Ga", 0.8742, 0.0244, 0.6767], ["Ga", 0.6601, 0.1739, 0.9381], ["O", 0.1517, 0.7243, 0.8684], ["Ga", 0.0178, 0.5105, 0.6905], ["O", 0.8447, 0.3504, 0.7057], ["Ga", 0.0239, 0.1677, 0.7392], ["O", 0.544, 0.9742, 0.8549], ["O", 0.9822, 0.9986, 0.9625], ["O", 0.1723, 0.8512, 0.6503], ["O", 0.1619, 0.4689, 0.7006], ["O", 0.8385, 0.6016, 0.8702], ["O", 0.8186, 0.3317, 0.9134], ["O", 0.64, 0.506, 0.9137], ["O", 0.3402, 0.6058, 0.8623], ["O", 0.5105, 0.5121, 0.9639], ["Ga", 0.5104, 0.094, 0.8779], ["O", 0.6577, 0.004, 0.919], ["Ga", 0.5096, 0.7936, 0.8538], ["Ga", 0.0047, 0.8491, 0.9447], ["Si", 0.1466, 0.6978, 0.7754], ["O", 0.6582, 0.8313, 0.6505], ["O", 0.3497, 0.3704, 0.6976], ["O", 0.9886, 0.487, 0.9629]]}, "structure_after_r2scan": {"lattice_angstrom": [[9.228, 5.328, 0.0], [-9.228, 5.328, 0.0], [0.0, 0.0, 44.682]], "sites_fractional": [["Si", 0.0001, 0.4984, 0.614], ["Si", 0.1676, 0.8327, 0.6129], ["Si", 0.9997, 0.9974, 0.6129], ["Si", 0.1685, 0.332, 0.6138], ["Si", 0.333, 0.6663, 0.6139], ["Si", 0.3343, 0.1652, 0.6133], ["Si", 0.504, 0.4994, 0.6128], ["Si", 0.664, 0.8313, 0.6133], ["Si", 0.5006, 0.0004, 0.6137], ["Si", 0.6673, 0.3307, 0.6137], ["Si", 0.8342, 0.6666, 0.6127], ["Si", 0.8351, 0.1646, 0.6127], ["C", 0.1665, 0.6654, 0.5997], ["C", 0.3344, 0.9993, 0.5993], ["C", 0.1674, 0.1652, 0.5997], ["C", 0.3352, 0.4995, 0.6001], ["C", 0.4997, 0.8336, 0.5996], ["C", 0.5009, 0.3316, 0.5993], ["C", 0.6675, 0.6672, 0.599], ["C", 0.8326, 0.9973, 0.5993], ["C", 0.6682, 0.1656, 0.5995], ["C", 0.8327, 0.4985, 0.5998], ["C", 0.0012, 0.832, 0.5989], ["C", 0.0018, 0.3321, 0.5997], ["Si", 0.1665, 0.6663, 0.5573], ["Si", 0.3335, 0.9998, 0.557], ["Si", 0.1669, 0.1664, 0.5572], ["Si", 0.3336, 0.4999, 0.5574], ["Si", 0.4999, 0.8335, 0.5572], ["Si", 0.5001, 0.333, 0.557], ["Si", 0.6668, 0.6669, 0.5569], ["Si", 0.833, 0.9993, 0.557], ["Si", 0.6669, 0.1665, 0.5571], ["Si", 0.833, 0.4996, 0.5573], ["Si", 0.0003, 0.833, 0.5569], ["Si", 0.0005, 0.3332, 0.5573], ["C", 0.1667, 0.5, 0.543], ["C", 0.3333, 0.8333, 0.543], ["C", 0.1667, 1.0, 0.543], ["C", 0.3333, 0.3333, 0.543], ["C", 0.5, 0.6667, 0.543], ["C", 0.5, 0.1667, 0.543], ["C", 0.6667, 0.5, 0.543], ["C", 0.8333, 0.8333, 0.543], ["C", 0.6667, 1.0, 0.543], ["C", 0.8333, 0.3333, 0.543], ["C", 0.0, 0.6667, 0.543], ["C", 0.0, 0.1667, 0.543], ["Si", 0.1667, 0.5, 0.5006], ["Si", 0.3333, 0.8333, 0.5006], ["Si", 0.1667, 1.0, 0.5006], ["Si", 0.3333, 0.3333, 0.5006], ["Si", 0.5, 0.6667, 0.5006], ["Si", 0.5, 0.1667, 0.5006], ["Si", 0.6667, 0.5, 0.5006], ["Si", 0.8333, 0.8333, 0.5006], ["Si", 0.6667, 1.0, 0.5006], ["Si", 0.8333, 0.3333, 0.5006], ["Si", 0.0, 0.6667, 0.5006], ["Si", 0.0, 0.1667, 0.5006], ["C", 0.1667, 0.6667, 0.4865], ["C", 0.3333, 0.0, 0.4865], ["C", 0.1667, 0.1667, 0.4865], ["C", 0.3333, 0.5, 0.4865], ["C", 0.5, 0.8333, 0.4865], ["C", 0.5, 0.3333, 0.4865], ["C", 0.6667, 0.6667, 0.4865], ["C", 0.8333, 0.0, 0.4865], ["C", 0.6667, 0.1667, 0.4865], ["C", 0.8333, 0.5, 0.4865], ["C", 0.0, 0.8333, 0.4865], ["C", 0.0, 0.3333, 0.4865], ["Si", 0.1667, 0.6667, 0.4443], ["Si", 0.3333, 0.0, 0.4443], ["Si", 0.1667, 0.1667, 0.4443], ["Si", 0.3333, 0.5, 0.4443], ["Si", 0.5, 0.8333, 0.4443], ["Si", 0.5, 0.3333, 0.4443], ["Si", 0.6667, 0.6667, 0.4443], ["Si", 0.8333, 0.0, 0.4443], ["Si", 0.6667, 0.1667, 0.4443], ["Si", 0.8333, 0.5, 0.4443], ["Si", 0.0, 0.8333, 0.4443], ["Si", 0.0, 0.3333, 0.4443], ["C", 1.0, 0.5, 0.4303], ["C", 0.1667, 0.8333, 0.4303], ["C", 0.0, 0.0, 0.4303], ["C", 0.1667, 0.3333, 0.4303], ["C", 0.3333, 0.6667, 0.4303], ["C", 0.3333, 0.1667, 0.4303], ["C", 0.5, 0.5, 0.4303], ["C", 0.6667, 0.8333, 0.4303], ["C", 0.5, 1.0, 0.4303], ["C", 0.6667, 0.3333, 0.4303], ["C", 0.8333, 0.6667, 0.4303], ["C", 0.8333, 0.1667, 0.4303], ["Si", 1.0, 0.5, 0.3879], ["Si", 0.1667, 0.8333, 0.3879], ["Si", 0.0, 0.0, 0.3879], ["Si", 0.1667, 0.3333, 0.3879], ["Si", 0.3333, 0.6667, 0.3879], ["Si", 0.3333, 0.1667, 0.3879], ["Si", 0.5, 0.5, 0.3879], ["Si", 0.6667, 0.8333, 0.3879], ["Si", 0.5, 1.0, 0.3879], ["Si", 0.6667, 0.3333, 0.3879], ["Si", 0.8333, 0.6667, 0.3879], ["Si", 0.8333, 0.1667, 0.3879], ["C", 0.1667, 0.6667, 0.3738], ["C", 0.3333, 0.0, 0.3738], ["C", 0.1667, 0.1667, 0.3738], ["C", 0.3333, 0.5, 0.3738], ["C", 0.5, 0.8333, 0.3738], ["C", 0.5, 0.3333, 0.3738], ["C", 0.6667, 0.6667, 0.3738], ["C", 0.8333, 0.0, 0.3738], ["C", 0.6667, 0.1667, 0.3738], ["C", 0.8333, 0.5, 0.3738], ["C", 0.0, 0.8333, 0.3738], ["C", 0.0, 0.3333, 0.3738], ["H", 0.1667, 0.6667, 0.3499], ["H", 0.3333, 0.0, 0.3499], ["H", 0.1667, 0.1667, 0.3499], ["H", 0.3333, 0.5, 0.3499], ["H", 0.5, 0.8333, 0.3499], ["H", 0.5, 0.3333, 0.3499], ["H", 0.6667, 0.6667, 0.3499], ["H", 0.8333, 0.0, 0.3499], ["H", 0.6667, 0.1667, 0.3499], ["H", 0.8333, 0.5, 0.3499], ["H", 0.0, 0.8333, 0.3499], ["H", 0.0, 0.3333, 0.3499], ["Si", 0.9974, 0.498, 0.9988], ["Si", 0.1643, 0.8345, 0.9996], ["Si", 0.997, 0.0011, 1.0], ["Si", 0.1651, 0.336, 0.9994], ["Si", 0.334, 0.6687, 0.9994], ["Si", 0.3331, 0.1699, 0.9984], ["Si", 0.4996, 0.5003, 0.0014], ["Si", 0.6664, 0.8342, 0.001], ["Si", 0.4992, 0.9999, 0.0004], ["Si", 0.6621, 0.3315, 0.9996], ["Si", 0.8323, 0.6666, 0.001], ["Si", 0.8331, 0.1687, 0.0006], ["C", 0.1659, 0.667, 0.0128], ["C", 0.3327, 0.0017, 0.0132], ["C", 0.1648, 0.1676, 0.0128], ["C", 0.3326, 0.5012, 0.0137], ["C", 0.4993, 0.8334, 0.0142], ["C", 0.4987, 0.334, 0.0144], ["C", 0.666, 0.6675, 0.0145], ["C", 0.8319, 0.0016, 0.0141], ["C", 0.6661, 0.1673, 0.014], ["C", 0.8311, 0.4992, 0.0134], ["C", 0.9981, 0.8348, 0.0143], ["C", 0.999, 0.3333, 0.0142], ["Si", 0.1666, 0.6666, 0.0556], ["Si", 0.3332, 0.0005, 0.0558], ["Si", 0.1663, 0.1667, 0.0557], ["Si", 0.3328, 0.5001, 0.0562], ["Si", 0.4995, 0.8331, 0.0564], ["Si", 0.4997, 0.3332, 0.0563], ["Si", 0.6666, 0.6667, 0.0567], ["Si", 0.8333, 0.0005, 0.0565], ["Si", 0.6667, 0.167, 0.0563], ["Si", 0.8329, 0.4996, 0.0559], ["Si", 0.9998, 0.8338, 0.0563], ["Si", 0.9999, 0.3332, 0.0562], ["C", 0.1667, 0.5, 0.0703], ["C", 0.3333, 0.8333, 0.0703], ["C", 0.1667, 1.0, 0.0703], ["C", 0.3333, 0.3333, 0.0703], ["C", 0.5, 0.6667, 0.0703], ["C", 0.5, 0.1667, 0.0703], ["C", 0.6667, 0.5, 0.0703], ["C", 0.8333, 0.8333, 0.0703], ["C", 0.6667, 1.0, 0.0703], ["C", 0.8333, 0.3333, 0.0703], ["C", 0.0, 0.6667, 0.0703], ["C", 0.0, 0.1667, 0.0703], ["Si", 0.1667, 0.5, 0.1127], ["Si", 0.3333, 0.8333, 0.1127], ["Si", 0.1667, 1.0, 0.1127], ["Si", 0.3333, 0.3333, 0.1127], ["Si", 0.5, 0.6667, 0.1127], ["Si", 0.5, 0.1667, 0.1127], ["Si", 0.6667, 0.5, 0.1127], ["Si", 0.8333, 0.8333, 0.1127], ["Si", 0.6667, 1.0, 0.1127], ["Si", 0.8333, 0.3333, 0.1127], ["Si", 0.0, 0.6667, 0.1127], ["Si", 0.0, 0.1667, 0.1127], ["C", 0.1667, 0.6667, 0.1268], ["C", 0.3333, 0.0, 0.1268], ["C", 0.1667, 0.1667, 0.1268], ["C", 0.3333, 0.5, 0.1268], ["C", 0.5, 0.8333, 0.1268], ["C", 0.5, 0.3333, 0.1268], ["C", 0.6667, 0.6667, 0.1268], ["C", 0.8333, 0.0, 0.1268], ["C", 0.6667, 0.1667, 0.1268], ["C", 0.8333, 0.5, 0.1268], ["C", 0.0, 0.8333, 0.1268], ["C", 0.0, 0.3333, 0.1268], ["Si", 0.1667, 0.6667, 0.1691], ["Si", 0.3333, 0.0, 0.1691], ["Si", 0.1667, 0.1667, 0.1691], ["Si", 0.3333, 0.5, 0.1691], ["Si", 0.5, 0.8333, 0.1691], ["Si", 0.5, 0.3333, 0.1691], ["Si", 0.6667, 0.6667, 0.1691], ["Si", 0.8333, 0.0, 0.1691], ["Si", 0.6667, 0.1667, 0.1691], ["Si", 0.8333, 0.5, 0.1691], ["Si", 0.0, 0.8333, 0.1691], ["Si", 0.0, 0.3333, 0.1691], ["C", 1.0, 0.5, 0.183], ["C", 0.1667, 0.8333, 0.183], ["C", 0.0, 0.0, 0.183], ["C", 0.1667, 0.3333, 0.183], ["C", 0.3333, 0.6667, 0.183], ["C", 0.3333, 0.1667, 0.183], ["C", 0.5, 0.5, 0.183], ["C", 0.6667, 0.8333, 0.183], ["C", 0.5, 1.0, 0.183], ["C", 0.6667, 0.3333, 0.183], ["C", 0.8333, 0.6667, 0.183], ["C", 0.8333, 0.1667, 0.183], ["Si", 1.0, 0.5, 0.2254], ["Si", 0.1667, 0.8333, 0.2254], ["Si", 0.0, 0.0, 0.2254], ["Si", 0.1667, 0.3333, 0.2254], ["Si", 0.3333, 0.6667, 0.2254], ["Si", 0.3333, 0.1667, 0.2254], ["Si", 0.5, 0.5, 0.2254], ["Si", 0.6667, 0.8333, 0.2254], ["Si", 0.5, 1.0, 0.2254], ["Si", 0.6667, 0.3333, 0.2254], ["Si", 0.8333, 0.6667, 0.2254], ["Si", 0.8333, 0.1667, 0.2254], ["C", 0.1667, 0.6667, 0.2395], ["C", 0.3333, 0.0, 0.2395], ["C", 0.1667, 0.1667, 0.2395], ["C", 0.3333, 0.5, 0.2395], ["C", 0.5, 0.8333, 0.2395], ["C", 0.5, 0.3333, 0.2395], ["C", 0.6667, 0.6667, 0.2395], ["C", 0.8333, 0.0, 0.2395], ["C", 0.6667, 0.1667, 0.2395], ["C", 0.8333, 0.5, 0.2395], ["C", 0.0, 0.8333, 0.2395], ["C", 0.0, 0.3333, 0.2395], ["H", 0.1667, 0.6667, 0.2635], ["H", 0.3333, 0.0, 0.2635], ["H", 0.1667, 0.1667, 0.2635], ["H", 0.3333, 0.5, 0.2635], ["H", 0.5, 0.8333, 0.2635], ["H", 0.5, 0.3333, 0.2635], ["H", 0.6667, 0.6667, 0.2635], ["H", 0.8333, 0.0, 0.2635], ["H", 0.6667, 0.1667, 0.2635], ["H", 0.8333, 0.5, 0.2635], ["H", 0.0, 0.8333, 0.2635], ["H", 0.0, 0.3333, 0.2635], ["O", 0.5358, 0.6698, 0.7004], ["O", 0.3062, 0.0639, 0.7556], ["O", 0.6158, 0.1316, 0.7474], ["Ga", 0.0156, 0.1904, 0.8745], ["O", 0.8184, 0.8387, 0.8046], ["Ga", 0.484, 0.1868, 0.7364], ["O", 0.3367, 0.1856, 0.9625], ["O", 0.8282, 0.1515, 0.6498], ["O", 0.0721, 0.7545, 0.7564], ["O", 0.4774, 0.4509, 0.8491], ["Ga", 0.4683, 0.7684, 0.6777], ["O", 0.1966, 0.2283, 0.8599], ["O", 0.1494, 0.8358, 0.9636], ["O", 0.8247, 0.8193, 0.9182], ["O", 0.7258, 0.0393, 0.6984], ["Ga", 0.5004, 0.512, 0.7281], ["O", 0.9168, 0.2089, 0.7598], ["O", 0.1735, 0.3263, 0.6502], ["O", 0.3523, 0.674, 0.962], ["O", 0.3638, 0.3797, 0.9128], ["O", 0.1927, 0.2633, 0.7572], ["O", 0.7129, 0.6472, 0.7485], ["O", 0.632, 0.8677, 0.7578], ["Ga", 0.5622, 0.3473, 0.8331], ["O", 0.8339, 0.1678, 0.9626], ["O", 0.1641, 0.3541, 0.9627], ["O", 0.1559, 0.4813, 0.915], ["Ga", 0.234, 0.092, 0.8418], ["Ga", 0.8054, 0.5673, 0.7263], ["Ga", 0.2056, 0.4378, 0.7665], ["Ga", 0.462, 0.7332, 0.7778], ["Ga", 0.0016, 0.8159, 0.6753], ["O", 0.6566, 0.3148, 0.6509], ["Ga", 0.7423, 0.4142, 0.8928], ["O", 0.3551, 0.8697, 0.9089], ["Ga", 0.8245, 0.9985, 0.9356], ["O", 0.6504, 0.7164, 0.8646], ["O", 0.5018, 0.6664, 0.9181], ["Ga", 0.8843, 0.7627, 0.8836], ["Ga", 0.4743, 0.3109, 0.9363], ["O", 0.6952, 0.5124, 0.8119], ["O", 0.4007, 0.5578, 0.7582], ["O", 0.3325, 0.6712, 0.6502], ["O", 0.9769, 0.9622, 0.7489], ["Si", 0.2159, 0.8479, 0.8901], ["Ga", 0.1333, 0.9246, 0.7392], ["Ga", 0.3166, 0.4966, 0.938], ["Ga", 0.5108, 0.5338, 0.8894], ["Ga", 0.5889, 0.9637, 0.728], ["O", 0.1041, 0.525, 0.7582], ["Ga", 0.7894, 0.8315, 0.7605], ["O", 0.0386, 0.367, 0.8591], ["O", 0.9625, 0.6393, 0.7005], ["O", 0.8064, 0.4473, 0.7562], ["Ga", 0.4795, 0.8399, 0.9362], ["O", 0.0444, 0.1707, 0.6978], ["O", 0.4242, 0.8737, 0.7045], ["Ga", 0.2876, 0.4136, 0.8419], ["O", 0.9951, 0.4935, 0.6496], ["O", 0.0395, 0.6251, 0.806], ["O", 0.2942, 0.001, 0.8685], ["Ga", 0.1543, 0.5471, 0.8779], ["O", 0.9216, 0.1093, 0.8337], ["O", 0.6721, 0.8325, 0.9636], ["Ga", 0.8528, 0.4949, 0.7972], ["O", 0.5007, 0.0073, 0.6512], ["O", 0.5117, 0.9964, 0.9638], ["O", 0.5212, 0.1782, 0.9141], ["Ga", 0.4939, 0.334, 0.6732], ["Ga", 0.812, 0.2836, 0.7447], ["Ga", 0.6796, 0.6702, 0.6746], ["O", 0.5217, 0.7052, 0.8145], ["O", 0.9633, 0.9155, 0.8572], ["Ga", 0.3178, 0.219, 0.7766], ["O", 0.1072, 0.0334, 0.8094], ["Ga", 0.3369, 0.9982, 0.6746], ["O", 0.3875, 0.2145, 0.8147], ["O", 0.4919, 0.1721, 0.6958], ["O", 0.072, 0.84, 0.9059], ["Ga", 0.6659, 0.6613, 0.8255], ["O", 0.3141, 0.7686, 0.7819], ["O", 0.9638, 0.1592, 0.9127], ["O", 0.4835, 0.3456, 0.753], ["O", 0.6195, 0.2708, 0.8622], ["O", 0.1691, 0.9487, 0.6992], ["O", 0.8233, 0.3175, 0.8075], ["Si", 0.1839, 0.3333, 0.6862], ["O", 0.9902, 0.987, 0.6495], ["Ga", 0.9885, 0.3485, 0.937], ["O", 0.8296, 0.6767, 0.9636], ["Ga", 0.6983, 0.1852, 0.6745], ["O", 0.8455, 0.8352, 0.6942], ["Ga", 0.9728, 0.301, 0.8191], ["O", 0.176, 0.3922, 0.8081], ["O", 0.3463, 0.1662, 0.6504], ["Ga", 0.6641, 0.6653, 0.9421], ["Si", 0.9478, 0.9721, 0.8246], ["O", 0.5284, 0.5005, 0.6494], ["O", 0.6374, 0.491, 0.7007], ["O", 0.8359, 0.6787, 0.6496], ["O", 0.6413, 0.3109, 0.9631], ["Ga", 0.8641, 0.0113, 0.6759], ["Ga", 0.6603, 0.1658, 0.9393], ["O", 0.1525, 0.7084, 0.8688], ["Ga", 0.0025, 0.4909, 0.6894], ["O", 0.8267, 0.329, 0.7031], ["Ga", 0.0165, 0.1458, 0.7386], ["O", 0.5348, 0.9503, 0.856], ["O", 0.9782, 0.9899, 0.9625], ["O", 0.1699, 0.8471, 0.65], ["O", 0.1477, 0.4514, 0.7005], ["O", 0.834, 0.5829, 0.8709], ["O", 0.8182, 0.3203, 0.9143], ["O", 0.6363, 0.491, 0.9141], ["O", 0.3375, 0.5861, 0.8629], ["O", 0.5063, 0.5062, 0.9641], ["Ga", 0.5047, 0.071, 0.8799], ["O", 0.6554, 0.9944, 0.9193], ["Ga", 0.506, 0.7726, 0.8538], ["Ga", 0.9999, 0.839, 0.945], ["Si", 0.1398, 0.6746, 0.7759], ["O", 0.6539, 0.8231, 0.6511], ["O", 0.3423, 0.3589, 0.6979], ["O", 0.9867, 0.4824, 0.9631]]}, "definitions": "The barrier for holes is the channel's valence edge less the insulator's, and that for electrons is the insulator's conduction edge less the channel's. By our own rule, the glass's valence edge passes over one filled level for every 20 anions, which in oxides usually puts it 0.2 to 0.7 eV under the highest, and with nitrogen can put it further. Its conduction edge passes over up to as many empty levels that are spread over fewer than ten atoms.", "run_times": ["r²SCAN and HSE06 on the channel's crystal (8 atoms): 8 s on 16 vCPUs (Intel Xeon).", "melt, quench and vibrations of the glass with PET-MAD, 6 runs (125 atoms): 2,671 to 3,158 s each on 4 vCPUs (AMD EPYC).", "r²SCAN relaxation of the glass in the DFT code, 6 runs (125 atoms): 157 to 601 s each on 16 vCPUs (AMD EPYC, Intel Xeon).", "levels of the glass in the DFT code, once with HSE06 and twice with dielectric-dependent PBE0, 6 runs (125 atoms): 372 to 672 s each on 16 vCPUs (AMD EPYC).", "melt and quench of the insulator on the channel with PET-MAD, 10 runs (292 atoms): 791 to 5,777 s each on 16 vCPUs (AMD EPYC, Intel Xeon).", "r²SCAN relaxation of the stack in the DFT code, 10 runs (388 atoms): 163 to 509 s each on 16 vCPUs (AMD EPYC, Intel Xeon)."]}